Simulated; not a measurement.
{"reaction": "SiMe3(NMe2) + HF → SiMe2F(NMe2) + CH4", "what": "Exchange of Me in (dimethylamino)trimethylsilane (DMATMS) with HF, in the gas", "ligands": {"Me": "methyl", "NMe2": "dimethylamido"}, "about": "Each species is calculated as one uncharged molecule in vacuum, in its lowest form found, whatever its form in a real solid, liquid or vapour. Molecules are chosen to fill series, and some have never been made.", "series": ["Exchange of Me in SiMe3Z with HF, in the gas", "Exchange of Me in SiMe3(NMe2) with a co-reactant, in the gas"], "method": {"program": "The DFT code, in Gaussian basis sets, with all electrons and scalar relativity (X2C).", "structures": "Shapes, conformers and spins were searched with the learned potential OrbMol-v2. The lowest few of each spin were then relaxed in PBE0-D3(BJ), which also gave the harmonic vibrations. That used x2c-TZVPPall on C and H, and the energies' basis on other atoms.", "energies": "Single points on those structures, each with a search for lower electronic states, in x2c-TZVPPall (quadruple zeta from K on) with added diffuse functions, and with no counterpoise correction. Open shells are unrestricted, and so is a singlet where that lowers it. Each species has the spin that is lowest in ωB97M-V, which is the main method. ωB97M(2) is a double hybrid.", "CCSD(T)": "On restricted Hartree–Fock orbitals, in x2c-TZVPPall, plus MP2's change on going to x2c-QZVPPall with added diffuse functions. Hf to Hg instead have cc-pwCVTZ-PP and cc-pwCVQZ-PP, with core potentials. The valence is correlated, with any shells just under it, and the rest is frozen. It isn't extrapolated to a complete basis.", "thermal_terms": "An ideal gas at 1 bar, of rigid rotors with PBE0-D3(BJ)'s unscaled harmonic vibrations. The entropy of modes under about 100 cm⁻¹ is damped by Grimme's formula. Only one conformer counts, so entropies and free energies of floppy molecules are rough. All the methods share these terms, and the spin–orbit shift.", "charges_and_bond_orders": "Intrinsic charges and spin populations come from the DFT code's own form of intrinsic atomic orbitals, and bond orders are Wiberg–Mayer indices in similar orbitals.", "spin_orbit_coupling": "Only degenerate radicals' first-order lowering is counted, from their PBE0 orbitals, or for a free atom from the DFT code's built-in PBE atom."}, "check_against_measurements": "On 30 measured exchange enthalpies (nearly all the mean, per ligand, of replacing all of a centre's halides, methyls or hydrides with HF or water), ωB97M-V is off by a mean of 5 kJ/mol (11%), and passes the marks that were set beforehand. Its changes between like molecules are 19% off, and 58 of the 58 clear ones have the right sign. The other methods' mean errors are PBE0-D3(BJ) 15% on 32, r²SCAN-D4 10% on 32, ωB97M(2) 9.7%, CCSD(T) 7.6%. Cases that the two ωB97M functionals were probably fitted to don't count for those.", "check_of_the_search": "Of 139 random reactions that were searched again, with 2.5 times the effort and other random starts, 0 of 263 species and 2 of 32 saddles came out over 4 kJ/mol lower. The largest fall in a barrier was 41 kJ/mol (13%). The reaction enthalpies moved by a mean of 0.1 kJ/mol (0.04%). That leaves out 1 whose repeat hadn't ended.", "products_less_reactants": {"enthalpy_at_298_K_kJ_per_mol": {"ωB97M-V": -163.1, "PBE0-D3(BJ)": -154.0, "r²SCAN-D4": -167.6, "ωB97M(2)": -163.0, "CCSD(T)": -162.9}, "agreement": "The 5 values agree on its sign. They span 14 kJ/mol, or 8% of ωB97M-V's.", "its_parts_kJ_per_mol": {"ωB97M-V electronic energy": -166.9, "spin–orbit shift": 0.0, "PBE0-D3(BJ) zero-point energy": 5.3, "heating to 298 K": -1.5}, "PBE0-D3(BJ)_entropy_at_298_K_J_per_mol_K": -5, "ωB97M-V_Gibbs_energy_at_1_bar_kJ_per_mol": {"298 K": -162, "500 K": -160, "700 K": -158}, "D3(BJ)_dispersion's_part_of_PBE0's_value_kJ_per_mol": 6.9}, "barrier": {"path": "One step, in the reactant's spin, in which one molecule of the co-reactant binds to the centre, and passes a hydrogen to the leaving ligand's donor atom. No other mechanism was searched, and one may be faster. Any complex of the two reactants isn't calculated here. Where a Lewis acid meets a base such as NH3 or H2O, the barrier from their complex can be higher by 100 kJ/mol or more.", "search": "It's the lowest found in 24 tries with the learned potential OrbMol-v2, refined in PBE0-D3(BJ). Only the potential's own saddle, which lies close by, was followed downhill to both sides.", "check_against_measurements": "This kind of step is unchecked, as the check had no such case. A check on 9 measured activation energies (of β-hydride elimination from alkyls of B, Al and Ga, and of the decay of SiH4, Si2H6 and GeH4) missed its marks, as only 5 gave a saddle in PBE0. With ωB97M-V added for such saddles, 9 of the same cases give one, and ωB97M-V is off by a mean of 10 kJ/mol (6.3%), and most on Si2H6, whose saddle lies under its products. Its changes between like molecules are 83% off, and too few are clear for a verdict.", "from_the_separate_reactants_to_the_saddle_without_tunnelling": {"enthalpy_at_298_K_kJ_per_mol": {"ωB97M-V": 121.5, "PBE0-D3(BJ)": 118.7, "r²SCAN-D4": 105.8, "ωB97M(2)": 129.4, "CCSD(T)": 135.9}, "agreement": "The 5 values agree on its sign. They span 30 kJ/mol, or 25% of ωB97M-V's.", "its_parts_kJ_per_mol": {"ωB97M-V electronic energy": 126.2, "spin–orbit shift": 0.0, "PBE0-D3(BJ) zero-point energy": 2.3, "heating to 298 K": -7.0}, "PBE0-D3(BJ)_entropy_at_298_K_J_per_mol_K": -164, "ωB97M-V_Gibbs_energy_at_1_bar_kJ_per_mol": {"298 K": 170, "500 K": 203, "700 K": 236}, "D3(BJ)_dispersion's_part_of_PBE0's_value_kJ_per_mol": -7.8}, "saddle_in_PBE0-D3(BJ)": {"imaginary_wavenumber_cm⁻¹": 816, "breaking": [{"bond": "F–H", "length_Å": 1.232, "order": 0.28}, {"bond": "Si–C", "length_Å": 2.198, "order": 0.38}], "forming": [{"bond": "C–H", "length_Å": 1.291, "order": 0.47}, {"bond": "Si–F", "length_Å": 2.106, "order": 0.2}], "moving_hydrogen's_intrinsic_charge_e": 0.33, "centre's_intrinsic_charge_e": 1.38, "atoms_Å": "Si 0.000 0.000 0.000; C 0.996 -1.409 -0.692; H 2.044 -1.237 -0.450; H 0.677 -2.368 -0.282; H 0.926 -1.451 -1.781; C 0.480 0.867 1.573; H 1.567 0.866 1.645; H 0.053 0.379 2.449; H 0.166 1.913 1.564; C -0.923 1.297 -1.515; H -1.370 0.484 -2.085; H -1.653 1.740 -0.840; H -0.652 2.076 -2.240; C -2.166 -1.660 -0.532; N -1.552 -0.708 0.358; C -2.544 0.007 1.121; H -1.417 -2.205 -1.105; H -2.856 -1.182 -1.247; H -2.751 -2.394 0.034; H -3.136 -0.688 1.728; H -3.252 0.556 0.480; H -2.080 0.724 1.797; F 1.503 1.198 -0.861; H 0.339 1.319 -1.248"}}, "rates": {"method": "Transition-state theory for this one path, with no tunnelling or recrossing, for a free precursor molecule in 100 Pa of the co-reactant. It's capped where the step or its reverse would outrun the collisions of hard spheres 5 Å across. Where the two bind by over about 90 kJ/mol, most of the precursor can be held as their complex, and reacts more slowly than this. It's the forward rate alone, in the high-pressure limit, so a small molecule at a reactor's pressure can be far slower, and a surface far faster. The rates aren't checked against measurements, and an error of 10 kJ/mol changes one 8-fold at 300 °C. The methods share their entropies, whose error can be tenfold too, and isn't in the spread.", "200 °C": {"log10_of_the_rate_per_s": {"ωB97M-V": -12.0, "PBE0-D3(BJ)": -11.7, "r²SCAN-D4": -10.3, "ωB97M(2)": -12.9, "CCSD(T)": -13.6}, "spread_across_methods_in_powers_of_ten": 3.3, "in_ωB97M-V": {"set_by": "the saddle", "ΔH_kJ_per_mol": 120, "log10_of_the_prefactor_of_exp(−ΔH/RT)_per_s": 1.3}}, "300 °C": {"log10_of_the_rate_per_s": {"ωB97M-V": -9.6, "PBE0-D3(BJ)": -9.3, "r²SCAN-D4": -8.1, "ωB97M(2)": -10.3, "CCSD(T)": -10.9}, "spread_across_methods_in_powers_of_ten": 2.7, "in_ωB97M-V": {"set_by": "the saddle", "ΔH_kJ_per_mol": 120, "log10_of_the_prefactor_of_exp(−ΔH/RT)_per_s": 1.4}}, "400 °C": {"log10_of_the_rate_per_s": {"ωB97M-V": -7.8, "PBE0-D3(BJ)": -7.6, "r²SCAN-D4": -6.6, "ωB97M(2)": -8.5, "CCSD(T)": -9.0}, "spread_across_methods_in_powers_of_ten": 2.3, "in_ωB97M-V": {"set_by": "the saddle", "ΔH_kJ_per_mol": 120, "log10_of_the_prefactor_of_exp(−ΔH/RT)_per_s": 1.5}}}, "species": [{"species": "SiMe3(NMe2)", "name": "(dimethylamino)trimethylsilane (DMATMS)", "formula": "C5H15NSi", "spin": "singlet", "starts_relaxed": {"by the learned potential": 24, "by DFT, until clearly higher": 1}, "in_PBE0-D3(BJ)": {"bonds_to_the_centre": [{"ligand": "Me", "count": 3, "distances_Å": {"Si–C": 1.871}, "bond_order": 0.88, "relaxed_force_constant_N_per_m": 285, "ligand's_intrinsic_charge_e": -0.3}, {"ligand": "NMe2", "count": 1, "distances_Å": {"Si–N": 1.735}, "bond_order": 0.84, "relaxed_force_constant_N_per_m": 375, "ligand's_intrinsic_charge_e": -0.37}], "angles_degrees": {"C–Si–C": [109, 110], "C–Si–N": [108, 113]}, "centre's_charge_e": {"intrinsic": 1.29, "Bader": 2.93}, "dipole_moment_D": 0.19, "highest_filled_level_eV": -6.03, "orbital_gap_eV": 5.78, "zero_point_energy_kJ_per_mol": 507.0, "entropy_at_298_K_J_per_mol_K": 431, "strongest_harmonic_infrared_bands_[cm⁻¹,km/mol]": [[854, 170], [870, 142], [1020, 134], [1271, 107], [2961, 193]], "atoms_Å": "Si 0.000 0.000 0.000; C 1.215 -1.249 -0.681; H 2.166 -0.756 -0.898; H 1.407 -2.047 0.040; H 0.869 -1.705 -1.610; C 0.744 0.875 1.477; H 1.713 1.300 1.202; H 0.903 0.184 2.307; H 0.120 1.698 1.832; C -0.365 1.272 -1.333; H -0.801 0.800 -2.217; H -1.072 2.025 -0.975; H 0.543 1.792 -1.649; C -2.029 -1.846 -0.319; N -1.422 -0.846 0.523; C -2.383 -0.205 1.385; H -1.278 -2.348 -0.930; H -2.792 -1.430 -0.996; H -2.522 -2.613 0.291; H -2.883 -0.947 2.020; H -3.170 0.328 0.828; H -1.895 0.514 2.045"}}, {"species": "HF", "name": "hydrogen fluoride", "formula": "HF", "smiles": "F", "spin": "singlet"}, {"species": "SiMe2F(NMe2)", "name": "(dimethylamino)fluorodimethylsilane", "formula": "C4H12FNSi", "spin": "singlet", "starts_relaxed": {"by the learned potential": 24, "by DFT, until clearly higher": 1}, "in_PBE0-D3(BJ)": {"bonds_to_the_centre": [{"ligand": "Me", "count": 2, "distances_Å": {"Si–C": 1.858}, "bond_order": 0.87, "relaxed_force_constant_N_per_m": 299, "ligand's_intrinsic_charge_e": -0.3}, {"ligand": "F", "count": 1, "distances_Å": {"Si–F": 1.618}, "bond_order": 0.62, "relaxed_force_constant_N_per_m": 453, "ligand's_intrinsic_charge_e": -0.58}, {"ligand": "NMe2", "count": 1, "distances_Å": {"Si–N": 1.708}, "bond_order": 0.89, "relaxed_force_constant_N_per_m": 438, "ligand's_intrinsic_charge_e": -0.34}], "angles_degrees": {"C–Si–C": [113], "C–Si–F": [105], "C–Si–N": [110], "F–Si–N": [112]}, "centre's_charge_e": {"intrinsic": 1.52, "Bader": 3.05}, "dipole_moment_D": 1.77, "highest_filled_level_eV": -6.54, "orbital_gap_eV": 6.29, "zero_point_energy_kJ_per_mol": 419.7, "entropy_at_298_K_J_per_mol_K": 413, "strongest_harmonic_infrared_bands_[cm⁻¹,km/mol]": [[813, 114], [856, 113], [886, 165], [1034, 152], [2991, 172]], "atoms_Å": "Si 0.000 0.000 0.000; C 1.337 -0.829 -0.989; H 0.941 -1.654 -1.584; H 1.788 -0.105 -1.670; H 2.135 -1.215 -0.352; C -1.213 0.939 -1.048; H -0.672 1.604 -1.724; H -1.877 1.561 -0.446; H -1.825 0.266 -1.651; F 0.756 1.121 0.889; C -0.135 -2.249 1.605; N -0.813 -1.141 0.977; C -2.105 -0.879 1.566; H 0.821 -2.446 1.122; H -0.739 -3.162 1.531; H 0.057 -2.066 2.671; H -2.608 -0.059 1.053; H -2.028 -0.615 2.629; H -2.749 -1.763 1.491"}}, {"species": "CH4", "name": "methane", "formula": "CH4", "smiles": "C", "spin": "singlet"}], "run_times": ["search over shapes, conformers and spins, with the learned potential OrbMol-v2, 4 runs (2 to 22 atoms): 10 to 47 s each on 4 vCPUs (AMD EPYC).", "PBE0-D3(BJ) relaxations and vibrations, in the DFT code, 2 runs (19 to 22 atoms): 41 to 59 s each on 8 vCPUs (AMD EPYC).", "single points in four functionals, with PBE0's charges and bond orders, in the DFT code, 3 runs (19 to 24 atoms): 47 to 77 s each on 8 vCPUs (AMD EPYC).", "PBE0-D3(BJ) relaxations and vibrations, in the DFT code, 2 runs (2 to 5 atoms): 4 to 7 s each on 4 vCPUs (AMD EPYC).", "single points in four functionals, with PBE0's charges and bond orders, in the DFT code, 2 runs (2 to 5 atoms): 9 to 14 s each on 4 vCPUs (AMD EPYC).", "CCSD(T) in a triple-zeta basis, and MP2 in a quadruple-zeta one, in the DFT code, 2 runs (19 to 22 atoms): 136 to 221 s each on 16 vCPUs (AMD EPYC).", "CCSD(T) in a triple-zeta basis, and MP2 in a quadruple-zeta one, in the DFT code, 2 runs (2 to 5 atoms): 3 to 5 s each on 4 vCPUs (AMD EPYC).", "search for the saddle point, with the learned potential OrbMol-v2 (24 atoms): 381 s on 4 vCPUs (AMD EPYC).", "PBE0-D3(BJ) saddle search and vibrations, in the DFT code (24 atoms): 59 s on 8 vCPUs (AMD EPYC).", "CCSD(T) in a triple-zeta basis, and MP2 in a quadruple-zeta one, in the DFT code (24 atoms): 221 s on 32 vCPUs (AMD EPYC)."]}